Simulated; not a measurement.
{"formula": "Y3CuSn2", "space_group": "Pnma", "property": "electric field gradients and quadrupole couplings", "method": {"name": "r²SCAN", "program": "dft", "known_error": "In our tests on 74 crystals, 83 quadrupole couplings of various elements lay typically 10% from the measured ones, and within 25% four times in five, though small ones can be far off."}, "notes": ["The gradients are for atoms at rest. Vzz is the tensor's principal value of largest size. A coupling is the size of eQVzz/h, for the isotope's tabulated quadrupole moment Q (Stone, IAEA, INDC(NDS)-0833, 2021). A site's number counts its element's sites in the structure's order.", "Spin–orbit coupling is left out, which can move the gradients at and beside Sn. In our tests it moved some heavy elements' by next to nothing, and Bi's in Bi₂Se₃ by over half."], "caution": "Some of these results are doubtful; see the notes after them.", "values": {"sites": {"Y1": {"Vzz_1e21_V_per_m2": -2.18, "asymmetry": 0.48}, "Y2": {"Vzz_1e21_V_per_m2": 5.11, "asymmetry": 0.17}, "Y3": {"Vzz_1e21_V_per_m2": 1.63, "asymmetry": 0.9}, "Cu": {"Vzz_1e21_V_per_m2": 1.79, "asymmetry": 0.04, "Vzz_axis": "at 80° to its shortest bond (to Sn)", "isotope": "63Cu", "quadrupole_coupling_size_MHz": 9.51, "highest_NQR_line_MHz": 4.75}, "Sn1": {"Vzz_1e21_V_per_m2": -8.17, "asymmetry": 0.88}, "Sn2": {"Vzz_1e21_V_per_m2": 5.01, "asymmetry": 0.3}}}, "structure": {"cell": {"a": 11.952, "b": 4.406, "c": 11.844}, "sites": [["Y", "4c", 0.0578, 0.25, 0.1257], ["Y", "4c", 0.2206, 0.25, 0.7963], ["Y", "4c", 0.374, 0.25, 0.0591], ["Cu", "4c", 0.1345, 0.25, 0.3582], ["Sn", "4c", 0.3099, 0.25, 0.4962], ["Sn", "4c", 0.4846, 0.25, 0.8155]], "relaxed_in": "r²SCAN", "starting_structure": "a guess, made by putting other elements into a known structure and scaling its cell"}, "ground_state": {"method": "r²SCAN", "program": "dft", "energy_above_hull_meV_per_atom": 27, "magnetic_order": "none"}, "notes_on_the_results": {"notes": ["Among the atoms of Cu, Vzz lies along 2 different directions.", "By Löwdin's projections, Cu's d orbitals hold 9.71 electrons, and dxy + dx²−y² − (dxz + dyz)/2 − dz² is −0.02, with z along the axis of Vzz. These counts move charge from anions to cations, so they compare only between sites with like neighbours, and to about 0.03 electron. A positive imbalance makes Vzz more positive, but uneven p orbitals, which aren't counted, often outweigh it.", "At Y1, Y2, Y3, Sn1 and Sn2, a coarser mesh of k-points may change the gradient by up to a quarter, or by 0.04 × 10²¹ V/m² where it is small.", "Where the asymmetry is near 1, Vzz's sign and axis say little."]}, "run_times": {"this_property": ["r²SCAN single point with electric field gradients, 2 runs (24 atoms): 39 s (144 k-points) and 58 s (320 k-points) on 16 vCPUs (Intel Xeon).", "r²SCAN single point (24 atoms, 144 k-points): 52 s on 16 vCPUs (Intel Xeon).", "Together these used 40 vCPU-minutes."]}}